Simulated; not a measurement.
{"material": "amorphous Hf₅₁Ta₂₆Al₁₅Zr₈ oxide", "family": "optical oxide films and glasses", "design": {"base": "Hf", "second": "Al", "second_percent": 15, "third": "Zr", "third_percent": 8, "fourth": "Ta", "fourth_percent": 26}, "nominal_atomic_percent": {"Al": 4.91, "Hf": 16.69, "O": 67.27, "Ta": 8.51, "Zr": 2.62}, "method": "One cell of this glass, which learned potentials quenched from the melt and DFT then relaxed. One cell's values scatter about the glass's. Springs kept the hot anions from pairing. So fast a quench leaves more disorder than a real glass has, and the composition may really crystallise or unmix. VASP then calculated the cells in r²SCAN+rVV10 at one k-point, without spin. A cell counts as relaxed if no force is over 0.15 eV/Å. A learned potential proposes how the ions follow a strain or a field, and directions in which it slides are pinned. That can leave one cell's modulus a fifth too high. The moduli are Voigt's averages, an upper bound. Neighbours are counted within 1.32 times the cation's usual distance to its three nearest anions, and their means are over the cations. The mean bond length averages each kind of bond's median. The formation energy is from the elements' crystals and molecules, whose runs had their own cutoff and k-meshes, with no correction. The electrons' responses are plain r²SCAN's. The spectrum is of independent electrons on a finer mesh, with the empty bands raised by HSE06's shift. Tauc's line is fitted where α is 30,000 to 200,000 per cm, and no gap is given where it ends well below the cells' lowest transitions. The index is at 633 nm, from ε∞ in a finite field, with that spectrum's dispersion.", "check_against_measurements": {"summary": "Against measurements on dense films and bulk glasses of oxides and oxynitrides, this method's mean error, and its root-mean-square error in a change, were: density 1% low and 5% (45 cases); Young's modulus 18% low and 21% (29 cases); index 1% high and 3% (34 cases); dielectric constant κ 3% low and 37% (76 cases); Tauc gap 13% low and 23% (31 cases, and 1 with no value). Over amorphous materials of all sorts, they were 1% high and 2% for 50 bond lengths, and 1% high and 13% for 53 coordination numbers. No formation energy or thermal conductivity was compared.", "properties": {"density": {"bar": "met", "least_change_taken_as_resolved": "12%"}, "Young's modulus": {"bar": "missed, with an error in a change of 21% (23% among films), against a bar of 11% and 64% for predicting no change", "least_change_taken_as_resolved": "26%"}, "refractive index": {"bar": "missed, with an error in a change of 4.1% among films, against a bar of 3.5% and 19% for predicting no change", "least_change_taken_as_resolved": "7%"}, "dielectric constant κ": {"bar": "missed, with an error in a change of 37% (45% among films), against a bar of 15% and 90% for predicting no change", "least_change_taken_as_resolved": "57%"}, "Tauc gap": {"bar": "missed, with an error in a change of 23%, against a bar of 9% and 39% for predicting no change", "least_change_taken_as_resolved": "26%"}, "mean bond length": {"bar": "missed, with an error in a change of 2.7% among films, against a bar of 2% and 22% for predicting no change", "least_change_taken_as_resolved": "4%"}, "mean coordination number": {"bar": "missed, with an error in a change of 13% (15% among films), against a bar of 10% and 69% for predicting no change", "least_change_taken_as_resolved": "17%"}}}, "atoms_in_the_cell": {"Al": 5, "Hf": 17, "O": 70, "Ta": 9, "Zr": 3}, "density_g_per_cm3": 8.095, "youngs_modulus_gpa": 122.004, "mean_coordination": 6.088, "mean_bond_length_angstrom": 2.05, "formation_energy_ev_per_atom": -3.458, "bulk_modulus_gpa": 114.359, "shear_modulus_gpa": 46.137, "failures": [], "structure_from_the_learned_potential": {"cubic_cell_side_angstrom": 10.874, "positions_angstrom": {"Al": [[3.483, 1.56, 4.897], [10.575, 5.02, 3.782], [7.13, 5.836, 0.783], [3.939, 1.047, 0.592], [0.152, 7.505, 4.008]], "Hf": [[8.042, 2.974, 10.614], [5.966, 5.151, 5.209], [8.871, 9.961, 7.372], [9.306, 7.904, 1.389], [4.323, 9.622, 5.829], [8.931, 6.706, 6.64], [3.104, 2.079, 8.111], [3.693, 6.469, 0.04], [1.107, 10.744, 0.909], [0.06, 1.726, 9.019], [4.816, 3.916, 2.145], [1.138, 10.226, 6.413], [7.253, 0.117, 1.403], [8.711, 2.678, 6.836], [4.527, 9.205, 1.785], [7.543, 8.313, 3.96], [10.384, 10.376, 3.694]], "O": [[7.317, 6.584, 5.07], [5.273, 5.525, 1.003], [10.841, 6.84, 7.572], [1.989, 5.32, 6.991], [9.779, 3.184, 9.788], [5.004, 2.789, 8.552], [8.438, 9.551, 0.85], [10.677, 0.561, 10.531], [1.625, 3.235, 8.795], [4.978, 8.205, 8.114], [0.157, 9.33, 1.939], [10.26, 0.089, 5.722], [4.611, 10.813, 7.54], [10.795, 9.407, 7.949], [2.177, 1.753, 0.731], [6.359, 9.497, 5.327], [6.325, 9.403, 2.666], [1.807, 6.229, 0.564], [10.222, 6.26, 5.023], [7.571, 7.052, 2.233], [4.551, 5.608, 9.165], [4.929, 2.456, 0.913], [3.741, 7.298, 2.007], [8.647, 8.043, 8.292], [7.432, 2.767, 8.52], [9.084, 4.183, 3.631], [0.911, 3.781, 3.8], [9.488, 8.334, 3.426], [4.417, 5.409, 3.864], [0.719, 9.055, 4.698], [0.348, 5.404, 9.515], [6.981, 4.68, 9.996], [8.564, 1.874, 1.572], [3.897, 8.995, 3.834], [10.547, 7.731, 10.592], [10.734, 6.321, 2.465], [4.235, 8.431, 10.684], [7.192, 1.138, 10.393], [9.042, 5.877, 0.503], [1.753, 6.706, 4.169], [6.838, 7.322, 10.535], [1.637, 0.658, 7.957], [4.783, 4.978, 6.822], [8.725, 8.645, 5.845], [7.303, 4.069, 1.493], [0.261, 3.78, 1.235], [2.671, 8.921, 7.13], [6.209, 3.733, 3.781], [10.757, 2.882, 7.064], [7.278, 0.786, 6.713], [2.893, 4.237, 1.745], [2.677, 0.037, 5.331], [6.584, 1.335, 3.049], [8.23, 2.074, 4.856], [5.404, 10.723, 0.724], [9.332, 0.999, 8.046], [3.278, 2.548, 6.278], [2.462, 7.212, 9.089], [3.081, 10.508, 1.487], [5.025, 0.688, 4.982], [7.079, 9.875, 8.615], [9.354, 4.763, 7.187], [3.323, 2.313, 3.347], [6.979, 3.936, 6.495], [8.324, 10.483, 3.714], [1.679, 9.48, 9.964], [4.318, 7.354, 5.667], [6.983, 6.283, 7.755], [3.891, 0.671, 9.696], [0.583, 0.963, 2.731]], "Ta": [[7.874, 2.963, 3.022], [0.434, 4.664, 7.785], [0.642, 7.943, 9.066], [1.728, 2.87, 2.347], [6.098, 4.395, 8.301], [3.484, 7.066, 3.88], [0.087, 5.464, 0.553], [6.903, 0.493, 4.78], [6.778, 7.901, 8.829]], "Zr": [[6.216, 0.938, 8.592], [3.585, 6.506, 7.47], [3.513, 9.562, 9.054]]}}, "structure_relaxed_by_dft": {"cubic_cell_side_angstrom": 10.829, "positions_angstrom": {"Al": [[3.464, 1.552, 4.868], [10.564, 4.996, 3.768], [7.069, 5.804, 0.777], [3.919, 1.038, 0.59], [0.142, 7.48, 3.986]], "Hf": [[8.051, 3.0, 10.572], [5.923, 5.121, 5.184], [8.863, 9.921, 7.363], [9.229, 7.856, 1.389], [4.316, 9.579, 5.815], [8.875, 6.673, 6.611], [3.107, 2.06, 8.076], [3.662, 6.428, 0.049], [1.104, 10.652, 0.871], [0.079, 1.735, 9.005], [4.784, 3.87, 2.142], [1.136, 10.157, 6.414], [7.241, 0.137, 1.388], [8.687, 2.654, 6.794], [4.523, 9.176, 1.78], [7.506, 8.273, 3.968], [10.352, 10.337, 3.69]], "O": [[7.285, 6.544, 5.062], [5.237, 5.507, 1.007], [10.786, 6.82, 7.477], [1.972, 5.31, 6.917], [9.794, 3.284, 9.719], [4.988, 2.77, 8.529], [8.399, 9.514, 0.825], [10.591, 0.599, 10.531], [1.633, 3.254, 8.765], [4.956, 8.19, 8.036], [0.145, 9.277, 1.944], [10.196, 0.068, 5.74], [4.571, 10.806, 7.502], [10.762, 9.329, 7.947], [2.157, 1.728, 0.682], [6.338, 9.459, 5.33], [6.308, 9.384, 2.677], [1.765, 6.222, 0.564], [10.166, 6.23, 4.991], [7.511, 7.006, 2.246], [4.536, 5.587, 9.124], [4.909, 2.446, 0.869], [3.707, 7.287, 1.98], [8.61, 8.003, 8.262], [7.43, 2.772, 8.493], [9.063, 4.187, 3.598], [0.918, 3.733, 3.791], [9.442, 8.3, 3.42], [4.413, 5.401, 3.81], [0.726, 9.008, 4.697], [0.375, 5.536, 9.433], [6.959, 4.675, 9.962], [8.571, 1.883, 1.563], [3.886, 8.964, 3.824], [10.447, 7.696, 10.571], [10.669, 6.284, 2.43], [4.244, 8.391, 10.625], [7.181, 1.174, 10.366], [8.971, 5.808, 0.502], [1.718, 6.642, 4.114], [6.837, 7.305, 10.52], [1.625, 0.644, 7.961], [4.753, 4.943, 6.791], [8.685, 8.61, 5.826], [7.243, 4.047, 1.485], [0.265, 3.733, 1.221], [2.665, 8.863, 7.09], [6.173, 3.694, 3.787], [10.731, 2.848, 7.026], [7.26, 0.794, 6.689], [2.874, 4.213, 1.698], [2.648, 0.046, 5.315], [6.564, 1.332, 3.015], [8.209, 2.064, 4.826], [5.389, 10.68, 0.708], [9.292, 1.005, 8.059], [3.267, 2.548, 6.246], [2.48, 7.199, 9.062], [3.07, 10.476, 1.518], [5.003, 0.69, 4.953], [7.051, 9.845, 8.6], [9.312, 4.728, 7.152], [3.346, 2.303, 3.307], [6.952, 3.91, 6.463], [8.303, 10.448, 3.692], [1.649, 9.41, 9.972], [4.311, 7.313, 5.631], [6.948, 6.255, 7.738], [3.854, 0.646, 9.663], [0.605, 0.957, 2.729]], "Ta": [[7.85, 2.964, 3.007], [0.428, 4.647, 7.735], [0.621, 7.813, 9.052], [1.71, 2.826, 2.317], [6.083, 4.373, 8.268], [3.453, 7.037, 3.849], [0.056, 5.42, 0.538], [6.877, 0.491, 4.757], [6.74, 7.882, 8.807]], "Zr": [[6.212, 0.942, 8.572], [3.567, 6.479, 7.429], [3.479, 9.512, 9.02]]}}, "run_times": ["melt and quench on the learned potential PET-MAD-S 1.6 (with VASP's single points, to correct its pressure), 6 runs (97 to 104 atoms): 4,900 to 7,391 s each on 4 vCPUs (AMD EPYC).", "r²SCAN+rVV10 relaxation in VASP, 6 runs (97 to 104 atoms): 481 to 2,062 s each on 16 vCPUs (AMD EPYC, Intel Xeon).", "r²SCAN response to a field in VASP, 4 runs (97 to 104 atoms): 928 to 2,344 s each on 16 vCPUs (AMD EPYC, Intel Xeon).", "r²SCAN+rVV10 force constants in VASP, 4 runs (97 to 104 atoms): 435 to 1,098 s each on 16 vCPUs (AMD EPYC, Intel Xeon).", "r²SCAN+rVV10 elastic constants in VASP, 6 runs (97 to 104 atoms): 991 to 1,430 s each on 16 vCPUs (AMD EPYC, Intel Xeon).", "HSE06 levels in VASP, 4 runs (97 to 104 atoms): 206 to 369 s each on 16 vCPUs (AMD EPYC, Intel Xeon).", "r²SCAN optical spectrum in VASP, 4 runs (97 to 104 atoms): 589 to 806 s each on 16 vCPUs (AMD EPYC, Intel Xeon)."]}